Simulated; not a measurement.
{"material": "amorphous SiO₂/largely crystalline HfO₂ with an oxide layer of 50% Ge and 50% Lu", "family": "dipole layers between amorphous silica and largely crystalline hafnia", "design": {"dopant": "Ge", "codopant": "Lu", "share": 50}, "added_cations_1e14_per_cm2": {"Ge": 3.63, "Lu": 3.63}, "method": "Learned potentials made this structure. NEP89 quenched the two films, and PET-MAD relaxed them, and then, with every mass set to 25 u, melted the middle of the stack at 5000 K, held it at 3200 K for 4.5 ps, cooled it to 1400 K in 9 ps and then to 100 K, and relaxed it. r²SCAN at 500 eV (PAW, Γ point, dipole correction) then relaxed it for up to 12 steps, towards 0.12 eV/Å. Atoms tagged 0 stayed where the potentials put them, and those tagged 2 moved as one body. The undoped stacks' and crystalline oxides' values were calculated beforehand in the DFT code, with the same PAW files. A threshold shift is the vacuum step of a blank, which is the same stack with a layer of HfO₂, less this stack's.", "check_against_measurements": "This method missed its check: for six elements, differences between mean shifts were 0.32 V off, where 0.25 was allowed and predicting no change gives 0.44. That supports a large change's direction, and not its size. The other quantities are unchecked. No measured shift was compared for Ge. No measured shift was compared for Lu.", "limits": "There is no silicon channel, gate metal or fixed charge, and the layer was put at the interface by hand. The potentials have no explicit long-range electrostatics. PET-MAD's energies favour large dipoles more than r²SCAN's do, so it probably exaggerates differences between layers. The slab's free faces can set its gap. The melt's height is fixed by an assumed volume for each oxide, which the added thickness mostly repeats.", "note": "This is one small glass. Its step scatters from glass to glass by 0.6 to 1.2 V, depending on the layer, so only the mean of many is a prediction. A state's shares are as the DFT code divides it among the atoms, and another division would give other shares.", "zero_of_the_shifts": "The blank only adds HfO₂ to HfO₂, which should shift nothing, yet its vacuum step lies 0.26 ± 0.05 V from that of the stack with no layer, for an unknown cause. So the zero of these shifts is unsure by about that much, and those from the blank were mostly more negative than the measured ones. This layer's mean shift is negative from the blank and positive from the stack with no layer, so the calculation doesn't show which way it moves a threshold.", "threshold_shift_of_all_cells_V": {"mean": -0.124, "standard_error": 0.075, "cells": 124, "mean_from_the_stack_with_no_layer": 0.142}, "r2SCAN": {"vacuum_step_hafnia_less_silica_eV": -1.246, "slab_gap_eV": 3.988, "highest_filled_state_shares": {"O": 0.94, "Si": 0.0, "Hf": 0.04, "Ge": 0.0, "Lu": 0.01}, "lowest_empty_state_shares": {"O": 0.4, "Si": 0.0, "Hf": 0.59, "Ge": 0.0, "Lu": 0.0}, "threshold_shift_V": -0.278, "largest_force_left_eV_per_angstrom": 0.112, "dopants": {"Ge": {"effective_coordination_number": 4.02, "oxygen_bond_angstrom": 1.765, "share_of_its_oxygens_on_Si": 0.27, "share_of_its_oxygens_on_Hf": 0.6}, "Lu": {"effective_coordination_number": 4.9, "oxygen_bond_angstrom": 2.178, "share_of_its_oxygens_on_Si": 0.5, "share_of_its_oxygens_on_Hf": 0.55}}, "Si_O_Si_bridges": 39, "oxygens_on_one_Si": 18, "O_O_bonds": 0}, "structure_from_the_learned_potentials": {"cell_angstrom": [10.5, 10.5, 29.0], "elements": "O Si Si O O O Si O O O O Si O Si Si O Si Si O O O Si Si O O O O O O O O O Si O O O Si Si O O O Si O O O O Si O Si O Si O O O O Si O O Si Si O O Si Si O O Si O Si O O O Hf O O Hf O O Hf O O O Hf Hf Hf O O Hf O O Hf O O Hf O O O Hf O O O O O O Hf Hf O O O O O O O O O O O Hf Hf O O O O O O Hf Hf O O Hf O O Hf Hf Hf O O O O Hf O Hf Hf Hf O O Ge Ge O O O Lu O O O O Lu Ge Ge O O Lu O O Lu O", "tags": "1101111001111010111110111011011110010100000000110000011001111100100100001221221122211221221112221111111221112112122212211121221222112222211112211111111111111111111111", "positions_angstrom": [[1.284, 2.608, 9.787], [1.923, 8.199, 9.333], [0.545, 3.571, 8.799], [9.02, 2.061, 12.82], [10.325, 4.547, 10.033], [6.698, 3.212, 12.678], [4.95, 2.781, 16.595], [4.433, 6.752, 5.213], [5.133, 9.379, 5.708], [9.402, 9.441, 10.849], [4.853, 5.514, 9.428], [9.439, 5.685, 10.791], [6.385, 0.788, 12.866], [8.955, 9.348, 6.849], [4.052, 8.975, 11.028], [5.259, 4.156, 5.268], [1.728, 4.374, 13.96], [0.062, 8.454, 14.623], [0.375, 8.849, 13.043], [5.468, 1.203, 10.292], [8.549, 4.759, 11.832], [8.358, 6.497, 8.103], [10.332, 8.362, 11.605], [6.13, 5.709, 12.311], [4.053, 2.21, 12.29], [4.256, 7.725, 7.65], [8.745, 6.572, 9.655], [0.831, 4.966, 15.199], [6.817, 6.023, 8.026], [6.456, 4.278, 19.074], [9.527, 7.237, 14.669], [4.287, 10.185, 12.136], [5.898, 10.418, 9.373], [9.848, 2.943, 7.825], [9.446, 10.3, 8.063], [2.856, 9.343, 9.985], [4.066, 5.213, 5.646], [5.113, 1.081, 11.842], [5.896, 3.523, 7.679], [5.955, 1.586, 5.753], [10.474, 4.151, 5.536], [6.244, 3.152, 6.133], [1.408, 8.662, 7.886], [2.59, 8.597, 5.645], [10.284, 9.016, 5.924], [8.441, 7.936, 7.423], [6.899, 4.484, 11.697], [9.362, 1.456, 10.189], [6.064, 0.06, 6.367], [7.864, 3.404, 5.946], [1.165, 8.214, 6.353], [2.559, 4.74, 5.199], [1.379, 4.453, 7.702], [7.45, 10.259, 9.476], [1.24, 1.234, 12.086], [1.242, 4.994, 6.15], [0.971, 6.608, 6.182], [2.538, 6.698, 9.223], [7.518, 1.955, 13.339], [9.013, 0.009, 9.643], [5.35, 9.057, 10.054], [6.843, 4.151, 10.09], [9.262, 3.897, 6.611], [3.867, 6.323, 8.44], [0.811, 7.93, 10.426], [5.434, 0.229, 7.867], [4.122, 8.143, 6.052], [9.81, 6.802, 11.929], [6.134, 4.733, 8.74], [9.126, 5.378, 7.253], [7.634, 10.082, 6.21], [3.843, 5.244, 7.246], [2.027, 2.247, 19.6], [5.575, 7.635, 21.984], [5.574, 10.358, 21.791], [10.463, 2.533, 11.437], [9.074, 7.634, 21.983], [7.326, 5.148, 23.746], [9.038, 2.118, 16.29], [6.693, 6.617, 16.881], [9.077, 10.358, 21.791], [0.324, 2.708, 23.796], [9.074, 3.856, 23.373], [0.1, 4.523, 17.165], [9.154, 7.514, 19.341], [3.823, 5.149, 23.746], [9.072, 2.384, 21.983], [2.505, 1.554, 16.027], [3.824, 7.957, 23.798], [7.324, 2.707, 23.801], [7.462, 4.868, 17.492], [7.803, 9.219, 19.573], [2.245, 0.995, 18.085], [9.076, 9.105, 23.374], [0.325, 7.957, 23.797], [0.325, 10.399, 23.748], [2.213, 8.608, 18.059], [2.307, 5.37, 19.541], [1.474, 8.051, 15.366], [7.394, 6.787, 20.13], [3.782, 9.314, 19.997], [1.648, 5.964, 17.606], [3.934, 6.865, 16.528], [0.323, 5.149, 23.746], [2.075, 3.855, 23.372], [8.974, 0.314, 19.625], [3.589, 6.757, 20.124], [3.729, 10.347, 16.42], [7.324, 10.398, 23.748], [3.889, 1.37, 20.139], [7.586, 1.715, 14.929], [9.076, 5.108, 21.788], [3.542, 3.801, 19.736], [2.075, 10.357, 21.791], [5.575, 5.109, 21.79], [5.575, 2.384, 21.985], [7.263, 1.466, 20.139], [5.575, 3.855, 23.373], [7.324, 6.52, 22.272], [2.191, 2.817, 14.262], [3.378, 3.177, 16.863], [0.657, 6.749, 20.104], [2.075, 2.383, 21.983], [9.156, 8.17, 17.478], [3.824, 2.708, 23.799], [3.824, 1.268, 22.274], [5.575, 2.755, 19.782], [7.325, 7.956, 23.8], [2.074, 5.108, 21.789], [2.075, 9.104, 23.374], [8.876, 4.272, 15.725], [8.789, 0.447, 17.51], [0.324, 6.519, 22.272], [5.575, 9.105, 23.374], [0.323, 1.269, 22.273], [2.074, 7.635, 21.981], [3.824, 10.399, 23.749], [10.45, 9.217, 19.755], [1.018, 3.83, 18.886], [1.884, 8.6, 20.023], [0.288, 1.358, 20.169], [7.324, 1.269, 22.274], [3.824, 6.52, 22.272], [4.039, 10.46, 18.366], [8.844, 3.174, 17.889], [5.303, 8.84, 17.89], [2.605, 1.548, 13.045], [8.537, 9.431, 16.512], [4.724, 1.874, 15.285], [6.091, 3.857, 16.414], [2.972, 5.266, 13.623], [9.489, 5.329, 13.982], [9.82, 9.771, 15.306], [6.913, 9.414, 15.9], [2.821, 0.364, 14.275], [5.137, 8.141, 14.691], [4.536, 6.54, 13.343], [2.307, 7.421, 16.777], [5.52, 7.806, 16.419], [0.51, 2.389, 16.322], [0.563, 4.188, 12.794], [5.857, 8.276, 19.873], [5.281, 1.777, 17.957], [3.816, 7.649, 11.82], [5.124, 10.345, 14.751], [9.308, 5.728, 18.128]]}, "structure_after_r2SCAN": {"cell_angstrom": [10.5, 10.5, 29.0], "elements": "O Si Si O O O Si O O O O Si O Si Si O Si Si O O O Si Si O O O O O O O O O Si O O O Si Si O O O Si O O O O Si O Si O Si O O O O Si O O Si Si O O Si Si O O Si O Si O O O Hf O O Hf O O Hf O O O Hf Hf Hf O O Hf O O Hf O O Hf O O O Hf O O O O O O Hf Hf O O O O O O O O O O O Hf Hf O O O O O O Hf Hf O O Hf O O Hf Hf Hf O O O O Hf O Hf Hf Hf O O Ge Ge O O O Lu O O O O Lu Ge Ge O O Lu O O Lu O", "tags": "1101111001111010111110111011011110010100000000110000011001111100100100001221221122211221221112221111111221112112122212211121221222112222211112211111111111111111111111", "positions_angstrom": [[1.285, 2.594, 9.774], [1.93, 8.205, 9.332], [0.545, 3.571, 8.799], [9.012, 2.003, 12.791], [10.324, 4.535, 10.023], [6.696, 3.14, 12.643], [4.908, 2.594, 16.569], [4.433, 6.752, 5.213], [5.133, 9.379, 5.708], [9.378, 9.409, 10.839], [4.853, 5.512, 9.428], [9.439, 5.66, 10.785], [6.393, 0.714, 12.834], [8.955, 9.348, 6.849], [4.065, 8.928, 11.01], [5.259, 4.156, 5.268], [1.676, 4.276, 13.946], [-0.036, 8.346, 14.626], [0.302, 8.801, 13.072], [5.436, 1.165, 10.294], [8.544, 4.72, 11.813], [8.358, 6.497, 8.103], [10.315, 8.34, 11.607], [6.137, 5.641, 12.313], [4.032, 2.13, 12.309], [4.256, 7.725, 7.65], [8.748, 6.556, 9.654], [0.776, 4.852, 15.183], [6.817, 6.023, 8.026], [6.326, 4.085, 19.069], [9.439, 7.119, 14.637], [4.299, 10.11, 12.153], [5.892, 10.398, 9.368], [9.848, 2.943, 7.825], [9.446, 10.3, 8.063], [2.888, 9.34, 9.966], [4.066, 5.213, 5.646], [5.108, 1.024, 11.846], [5.896, 3.523, 7.679], [5.955, 1.586, 5.753], [10.474, 4.151, 5.536], [6.244, 3.152, 6.133], [1.408, 8.662, 7.886], [2.59, 8.597, 5.645], [10.284, 9.016, 5.924], [8.441, 7.936, 7.423], [6.902, 4.424, 11.682], [9.342, 1.438, 10.172], [6.064, 0.06, 6.367], [7.864, 3.404, 5.946], [1.165, 8.214, 6.353], [2.559, 4.74, 5.199], [1.379, 4.453, 7.702], [7.444, 10.244, 9.462], [1.236, 1.16, 12.021], [1.242, 4.994, 6.15], [0.971, 6.608, 6.182], [2.53, 6.697, 9.213], [7.513, 1.878, 13.314], [9.003, -0.013, 9.637], [5.369, 9.025, 10.051], [6.84, 4.12, 10.075], [9.262, 3.897, 6.611], [3.867, 6.323, 8.44], [0.841, 7.964, 10.452], [5.434, 0.229, 7.867], [4.122, 8.143, 6.052], [9.823, 6.768, 11.909], [6.134, 4.733, 8.74], [9.126, 5.378, 7.253], [7.634, 10.082, 6.21], [3.843, 5.244, 7.246], [1.915, 2.077, 19.596], [5.457, 7.439, 21.976], [5.456, 10.162, 21.783], [10.469, 2.482, 11.412], [8.956, 7.438, 21.975], [7.208, 4.952, 23.738], [8.97, 1.981, 16.302], [6.579, 6.443, 16.867], [8.959, 10.162, 21.783], [0.206, 2.512, 23.788], [8.957, 3.66, 23.364], [0.015, 4.396, 17.155], [9.046, 7.344, 19.343], [3.706, 4.953, 23.738], [8.955, 2.188, 21.975], [2.422, 1.435, 16.009], [3.706, 7.761, 23.79], [7.206, 2.511, 23.793], [7.368, 4.717, 17.532], [7.699, 9.062, 19.58], [2.145, 0.875, 18.052], [8.958, 8.909, 23.366], [0.207, 7.761, 23.789], [0.208, 10.203, 23.74], [2.117, 8.498, 18.058], [2.2, 5.196, 19.538], [1.368, 7.94, 15.379], [7.274, 6.62, 20.111], [3.666, 9.15, 19.991], [1.557, 5.841, 17.606], [3.837, 6.762, 16.523], [0.206, 4.953, 23.738], [1.957, 3.659, 23.364], [8.87, 0.147, 19.619], [3.454, 6.594, 20.119], [3.626, 10.19, 16.384], [7.206, 10.202, 23.74], [3.766, 1.182, 20.132], [7.571, 1.639, 14.896], [8.958, 4.912, 21.78], [3.432, 3.623, 19.749], [1.958, 10.161, 21.783], [5.457, 4.913, 21.782], [5.457, 2.188, 21.977], [7.153, 1.289, 20.139], [5.457, 3.659, 23.365], [7.206, 6.324, 22.264], [2.141, 2.718, 14.244], [3.341, 3.031, 16.809], [0.538, 6.561, 20.106], [1.957, 2.187, 21.975], [9.023, 8.027, 17.485], [3.707, 2.512, 23.79], [3.706, 1.072, 22.266], [5.451, 2.562, 19.778], [7.207, 7.76, 23.792], [1.956, 4.912, 21.781], [1.957, 8.908, 23.365], [8.819, 4.165, 15.749], [8.68, 0.301, 17.512], [0.206, 6.323, 22.263], [5.458, 8.909, 23.366], [0.205, 1.073, 22.265], [1.956, 7.439, 21.973], [3.707, 10.203, 23.741], [10.347, 9.039, 19.757], [0.938, 3.661, 18.852], [1.784, 8.421, 20.03], [0.182, 1.184, 20.162], [7.206, 1.073, 22.266], [3.706, 6.324, 22.264], [3.9, 10.279, 18.332], [8.776, 3.044, 17.894], [5.202, 8.686, 17.898], [2.572, 1.458, 13.027], [8.416, 9.291, 16.516], [4.699, 1.69, 15.258], [6.077, 3.645, 16.409], [2.919, 5.158, 13.582], [9.421, 5.196, 13.988], [9.699, 9.639, 15.318], [6.792, 9.263, 15.903], [2.726, 0.249, 14.238], [5.069, 7.978, 14.676], [4.484, 6.436, 13.294], [2.213, 7.304, 16.78], [5.441, 7.67, 16.419], [0.435, 2.255, 16.292], [0.526, 4.106, 12.77], [5.762, 8.164, 19.896], [5.172, 1.593, 17.946], [3.81, 7.583, 11.763], [4.978, 10.162, 14.664], [9.217, 5.587, 18.144]]}, "run_times": ["melt and quench of 2 cells with the learned potential PET-MAD, 64 runs (166 atoms): 2,081 to 5,269 s each on 4 vCPUs (AMD EPYC, Intel Xeon).", "r²SCAN relaxation, 128 runs (166 atoms): 111 to 739 s each on 16 vCPUs (AMD EPYC, Intel Xeon).", "HSE06 single point, 4 runs (166 atoms): 415 to 2,049 s each on 16 vCPUs (AMD EPYC, Intel Xeon)."]}